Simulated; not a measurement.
{"formula": "Cs2SnAs2", "space_group": "Ibam", "property": "large polarons", "method": {"name": "r²SCAN+rVV10, by Fröhlich's model and Feynman's solution of it, from the band masses, the Born charges and the vibrations at Γ, with the response to a field in r²SCAN", "program": "dft", "known_error": "In our tests on six simple semiconductors and halides, the electrons' coupling lay within 20% of the value that follows from measurements in five (listed by Devreese, arXiv:cond-mat/0004497) and was half of it in CuCl (whose measured phonon we took from memory), and holes, edges of d or f bands and compounds of Pb, Bi or Po weren't tested."}, "notes": ["Spin–orbit coupling is left out. Where an edge is made of the levels of Sn or As, other than s levels, it can change that carrier's mass severalfold, and the other values change with the mass.", "Masses are in electron masses, at the polar phonons' energy from each band edge, and α is the Fröhlich coupling. The model leaves out short-range forces, which can trap a carrier whatever its α.", "Here k is in the reciprocal vectors of the cell that is given.", "The remaining notes are on the crystal's structure and ground state.", "The gap in r²SCAN+rVV10 is typically 20 to 30% too narrow, by our tests."], "caution": "Some of these results are doubtful; see the notes after them.", "values": {"electron_frohlich_coupling": null, "electron_polaron_binding_meV": null, "electron_polaron_mass_m_e": null, "hole_frohlich_coupling": 2.37, "hole_polaron_binding_meV": 35, "hole_polaron_mass_m_e": 1.5, "mean_longitudinal_polar_phonon_meV": 14}, "structure": {"cell": {"a": 7.707, "b": 14.698, "c": 6.932}, "sites": [["Cs", "8j", 0.1598, 0.3531, 0], ["Sn", "4a", 0, 0, 0.25], ["As", "8j", 0.1758, 0.099, 0]], "relaxed_in": "r²SCAN+rVV10", "starting_structure": "a measured one from the Crystallography Open Database"}, "ground_state": {"method": "r²SCAN+rVV10", "program": "dft", "energy_above_hull_meV_per_atom": 0, "magnetic_order": "none"}, "notes_on_the_results": {"notes": ["ε∞ is 5.79 and ε₀ is 10.2, and 1/ε∞ − 1/ε₀, as a mean over directions, is 0.0742. The longitudinal polar modes that screen most lie between 7 and 28 meV. One mean stands for them only roughly.", "Electrons, at Γ: the conductivity mass is 0.21, and α uses ⟨√m⟩² = 0.22. Summed over the polar modes, α is 1.11, and with a mean phonon of 14 meV the length √(ħ/2mω) is 35.0 Å. The polaron is bound by 16.1 meV, and its mass is 0.26. None of these numbers for the electrons counts as a value, since in r²SCAN+rVV10 another valley at a point near k = (0.25, 0.01, 0.4), or a flat stretch of the band, lies within 0.05 eV of their edge, and the model leaves that out.", "Holes, at the zone-boundary point k = (0, 1, 0): the conductivity mass is 0.96, and α uses ⟨√m⟩² = 0.98. Summed over the polar modes, α is 2.37, and with a mean phonon of 14 meV the length √(ħ/2mω) is 16.5 Å. The polaron is bound by 35.0 meV, and its mass is 1.5.", "With so narrow a calculated gap, ε∞ and a light band's mass can be far off, and the polarons' values with them."]}, "run_times": {"this_property": ["r²SCAN+rVV10 finite-difference Γ-point phonons with their ground state (10 atoms, 48 k-points): 47 s on 16 vCPUs (AMD EPYC).", "r²SCAN DFPT permittivity and Born charges with their ground state (10 atoms, 48 k-points, 5×5×5 k-mesh for the density and further k-points of its own for the field's response): 33 s on 16 vCPUs (AMD EPYC).", "r²SCAN+rVV10 single point with band energies, 2 runs (10 atoms, 32 k-points, bands at 56 k-points): 10 to 14 s each on 16 vCPUs (AMD EPYC).", "Together these used 28 vCPU-minutes."]}}